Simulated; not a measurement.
{"formula": "C15H17N5O", "space_group": "P-1", "property": "band gap", "method": {"name": "HSE06, without phonons or spin–orbit coupling, but for the values that name the coupling", "program": "dft", "known_error": ""}, "notes": ["HSE06's band edges were sought on its k-mesh, at points where the ground state's bands lie at or near their edges, and where its own levels pointed to a narrower gap. So a place that symmetry doesn't fix is usually taken from those bands, and is only rough.", "Coordinates of k are in the reciprocal axes of the conventional cell."], "values": {"band_gap_eV": 2.95, "gap_type": "indirect", "valence_top_at": "zone-boundary point k = (0, 0.5, 0)", "conduction_bottom_at": "near k = (0.42, 0.5, 0.61)", "least_direct_gap_eV": 3.0, "least_direct_gap_at": "near k = (0.38, 0.46, −0.1)", "band_gap_with_spin_orbit_eV": 2.95}, "structure": {"cell": {"a": 5.577, "b": 11.2, "c": 10.91, "alpha": 86.4, "beta": 78.01, "gamma": 85.58}, "sites": [["C", "2i", 0.0299, 0.258, 0.4224], ["C", "2i", 0.0347, 0.6532, 0.2648], ["C", "2i", 0.0635, 0.8663, 0.1843], ["C", "2i", 0.1205, 0.8922, 0.8279], ["C", "2i", 0.1237, 0.0743, 0.1165], ["C", "2i", 0.1633, 0.744, 0.1919], ["C", "2i", 0.1812, 0.0995, 0.7598], ["C", "2i", 0.2118, 0.7686, 0.8354], ["C", "2i", 0.2129, 0.9567, 0.1218], ["C", "2i", 0.2296, 0.5688, 0.8999], ["C", "2i", 0.2704, 0.8825, 0.4796], ["C", "2i", 0.2711, 0.9815, 0.766], ["C", "2i", 0.3778, 0.6631, 0.4807], ["C", "2i", 0.4012, 0.7139, 0.1273], ["C", "2i", 0.4638, 0.5959, 0.8032], ["H", "2i", 0.0577, 0.3537, 0.3987], ["H", "2i", 0.0839, 0.3053, 0.0419], ["H", "2i", 0.1406, 0.4942, 0.8737], ["H", "2i", 0.1464, 0.9462, 0.537], ["H", "2i", 0.2459, 0.1411, 0.0694], ["H", "2i", 0.2626, 0.9031, 0.3812], ["H", "2i", 0.2667, 0.5501, 0.994], ["H", "2i", 0.3, 0.1675, 0.7121], ["H", "2i", 0.2987, 0.5786, 0.5161], ["H", "2i", 0.4028, 0.933, 0.0794], ["H", "2i", 0.3683, 0.4306, 0.1628], ["H", "2i", 0.4326, 0.663, 0.3786], ["H", "2i", 0.4609, 0.9584, 0.7227], ["H", "2i", 0.4576, 0.8892, 0.4925], ["H", "2i", 0.4372, 0.2277, 0.2814], ["H", "2i", 0.4706, 0.5522, 0.7155], ["H", "2i", 0.4579, 0.3268, 0.4823], ["O", "2i", 0.1962, 0.1782, 0.3941], ["N", "2i", 0.0685, 0.423, 0.6731], ["N", "2i", 0.0784, 0.6809, 0.8958], ["N", "2i", 0.1981, 0.7617, 0.5177], ["N", "2i", 0.4002, 0.3066, 0.9299], ["N", "2i", 0.4367, 0.7264, 0.7839]], "relaxed_in": "r²SCAN+rVV10", "starting_structure": "a measured one from the Crystallography Open Database"}, "ground_state": {"method": "r²SCAN+rVV10", "program": "dft", "energy_above_hull_meV_per_atom": 198, "band_gap_eV": 2.36, "magnetic_order": "none"}, "notes_on_the_results": {"notes": ["Spin–orbit coupling doesn't change the gap in r²SCAN on this structure, and so is taken not to change HSE06's."]}, "run_times": {"this_property": ["HSE06 single point with band energies (76 atoms, 16 k-points, bands at 7 k-points): 63 s on 32 vCPUs (Intel Xeon).", "r²SCAN single point, 2 runs (76 atoms): 12 s (16 k-points) and 31 s (72 k-points) on 16 vCPUs (Intel Xeon).", "r²SCAN single point with band energies, 3 runs (76 atoms, 16 k-points): from 14 s (bands at 81 k-points) to 33 s (bands at 45 k-points) on 16 vCPUs, summing to 76 s.", "r²SCAN+SOC single point with band energies (76 atoms, 16 k-points, with a search for the band edges over many further k-points): 17 s on 16 vCPUs (AMD EPYC).", "Together these used 70 vCPU-minutes.", "Of these, the runs added for a study of the band edges with spin–orbit coupling (methods run: r²SCAN, r²SCAN+SOC) used 36 vCPU-minutes.", "A calculation may also rest on runs that weren't added for it."]}}